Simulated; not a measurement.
{"formula": "Na6PbO5", "space_group": "I4mm", "property": "orbital make-up of the electronic states", "method": {"name": "r²SCAN, with Löwdin's projections of the states", "program": "our DFT code", "known_error": "In our tests on 61 crystals, our DFT code and VASP agreed within 0.05 eV on a centre and 1 point on a share nine times in ten, but another choice of orbitals often changes a share by 10 to 60% of itself, and typically moves a centre by 0.1 eV, or by 0.3 for an early metal's d and 0.7 for a metal's p."}, "notes": ["Our DFT code projects the states on free atoms' orbitals, made orthogonal by Löwdin's method, and our own script averages over energy, so counts and shares are approximate.", "A shell's centre is the mean energy of the middle 80% of its filled states, over all its element's atoms, and its marks are the means around their 10% and 90% points. Its count includes its share of the bonds, so a formally empty shell has one too.", "What a shell has below the lowest energy that is counted, as in the 2s bands of N, O and F, is left out, so its count can be short.", "Energies are from the valence-band top, and states are counted down to −12 eV, or −17 for Pb 6s. A shell may have gaps between its marks, so its centre is a mean and needn't be a level. Weight in a distant band can pull a mark far out, and the centre too.", "The shares of the highest filled and the lowest empty state are means over any states that are degenerate with them. Those within 0.3 eV can differ, since a flatter band nearby can outweigh that state.", "These states are calculated without spin–orbit coupling, which would split Pb 6p.", "The remaining notes are on the crystal's structure and ground state.", "The gap in r²SCAN is typically 20 to 30% too narrow, by our tests."], "caution": "Some of these results are doubtful; see the notes after them.", "structure": {"cell": {"a": 7.71, "c": 5.522}, "sites": [["Na", "4b", 0, 0.5, 0], ["Na", "8c", 0.1986, 0.1986, 0.098], ["Pb", "2a", 0, 0, 0.6578], ["O", "2a", 0, 0, 0.2748], ["O", "8d", 0.2725, 0, 0.7603]], "relaxed_in": "r²SCAN", "starting_structure": "a calculated one from the Materials Project"}, "values": {"filled_shells": {"Pb 6s": {"electrons_per_atom": 1.1, "centre_eV": -6.47, "lower_mark_eV": -13.1, "upper_mark_eV": -6.1}, "Pb 6p": {"electrons_per_atom": 1.0, "centre_eV": -2.46, "lower_mark_eV": -2.7, "upper_mark_eV": -1.9}, "O 2p": {"electrons_per_atom": 5.2, "centre_eV": -1.07, "lower_mark_eV": -2.7, "upper_mark_eV": -0.3}}, "shares_within_0.3_eV_of_the_valence_band_top_percent": {"O 2p": 97, "the rest": 3}, "shares_within_0.3_eV_of_the_conduction_band_bottom_percent": {"O 2p": 32, "Pb 6s": 13, "the rest": 56}, "shares_of_the_highest_filled_state_percent": {"O 2p": 99, "the rest": 1}, "shares_of_the_lowest_empty_state_percent": {"O 2p": 26, "Pb 6s": 12, "the rest": 62}}, "ground_state": {"method": "r²SCAN", "program": "our DFT code", "energy_above_hull_meV_per_atom": 0, "magnetic_order": "none"}, "notes_on_the_results": {"notes": ["The rest of the states lies in shells that aren't named, such as most elements' outer s, or in no orbital, as between the atoms. At the conduction-band bottom it is so large that the named shells are a poor description. Most metals' empty p shells aren't projected on, so their neighbours' counts and shares take in part of that weight."]}, "run_times": {"this_property": ["Our DFT code, r²SCAN single point with density of states (12 atoms, 6×6×6 k-mesh, 13×13×13 k-mesh for the density of states): 21 s on 16 vCPUs (AMD EPYC)."]}}